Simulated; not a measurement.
{"formula": "RbK2CuF6", "space_group": "P2_1/c", "property": "Bader charges", "method": {"name": "r²SCAN, with Bader's analysis of the density", "program": "our DFT code", "known_error": "In our tests on over 100 crystals, our DFT code's and VASP's mean charges of an element differed by 0.01 e in the median, and by about 0.3 e at most, in perchlorates, where our DFT code's match a calculation with all the electrons."}, "notes": ["A Bader charge is not an oxidation state: in a salt it's usually smaller, and in an alloy it also counts how the atoms share the space.", "Our own script averages the atoms' charges, and gives any maximum of the density on a bond between two like atoms of a non-metal or metalloid to those atoms.", "The remaining notes are on the crystal's structure and ground state.", "r²SCAN can choose the wrong magnetic order, or give one to a crystal that really has none."], "caution": "The crystal's structure or ground state is in some doubt; see the notes after the results.", "structure": {"cell": {"a": 6.079, "b": 6.411, "c": 10.544, "beta": 124.85}, "sites": [["Rb", "2a", 0, 0, 0], ["K", "4e", 0.2275, 0.0546, 0.7456], ["Cu", "2d", 0.5, 0, 0.5], ["F", "4e", 0.2046, 0.1621, 0.4577], ["F", "4e", 0.2771, 0.7423, 0.9259], ["F", "4e", 0.4074, 0.0581, 0.2988]], "relaxed_in": "r²SCAN", "starting_structure": "a calculated one from the Alexandria database"}, "values": {"mean_charges_e": {"Rb": 0.91, "K": 0.9, "Cu": 1.75, "F": -0.74}, "mean_basin_volumes_Å3": {"Rb": 25.0, "K": 19.9, "Cu": 7.0, "F": 16.1}}, "ground_state": {"method": "r²SCAN", "program": "our DFT code", "energy_above_hull_meV_per_atom": 27, "magnetic_order": "antiferromagnetic", "kind_of_order_is_decided_in_this_method": false}, "notes_on_the_results": {"notes": ["The remaining notes are on the crystal's structure and ground state.", "The magnetic order is undecided, since the lowest states are too close to rank with confidence.", "The gap depends on the order: in r²SCAN and on the same k-points, another state, with a net moment of 2.0 μB per formula unit, has a gap that is 0.13 eV narrower.", "Without a U, the gap in r²SCAN of a compound with moments on an open d shell can be several times too narrow."]}, "run_times": {"this_property": ["Our DFT code, r²SCAN single point with Bader charges (40 atoms, 54 k-points, spin-polarised): 26 s on 16 vCPUs (AMD EPYC)."]}}